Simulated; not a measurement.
{"formula": "SiC", "space_group": "P3m1", "property": "orbital make-up of the electronic states", "method": {"name": "r²SCAN, with Löwdin's projections of the states", "program": "our DFT code", "known_error": "In our tests on 61 crystals, our DFT code and VASP agreed within 0.05 eV on a centre and 1 point on a share nine times in ten, but another choice of orbitals often changes a share by 10 to 60% of itself, and typically moves a centre by 0.1 eV, or by 0.3 for an early metal's d and 0.7 for a metal's p."}, "notes": ["Our DFT code projects the states on free atoms' orbitals, made orthogonal by Löwdin's method, and our own script averages over energy, so counts and shares are approximate.", "A shell's centre is the mean energy of the middle 80% of its filled states, over all its element's atoms, and its marks are the means around their 10% and 90% points. Its count includes its share of the bonds, so a formally empty shell has one too.", "Energies are from the valence-band top, and states are counted down to −17 eV. A shell may have gaps between its marks, so its centre is a mean and needn't be a level. Weight in a distant band can pull a mark far out, and the centre too.", "The shares of the highest filled and the lowest empty state are means over any states that are degenerate with them. Those within 0.3 eV can differ, since a flatter band nearby can outweigh that state.", "The remaining notes are on the crystal's structure and ground state.", "The gap in r²SCAN is typically 20 to 30% too narrow, by our tests."], "caution": "Some of these results are doubtful; see the notes after them.", "values": {"filled_shells": {"Si 3p": {"electrons_per_atom": 2.0, "centre_eV": null, "lower_mark_eV": null, "upper_mark_eV": -1.7}, "C 2p": {"electrons_per_atom": 3.8, "centre_eV": -3.68, "lower_mark_eV": -7.7, "upper_mark_eV": -1.1}}, "shares_within_0.3_eV_of_the_valence_band_top_percent": {"C 2p": 89, "Si 3p": 7, "the rest": 4}, "shares_within_0.3_eV_of_the_conduction_band_bottom_percent": {"Si 3p": 49, "C 2p": 7, "the rest": 44}, "shares_of_the_highest_filled_state_percent": {"C 2p": 92, "Si 3p": 4, "the rest": 4}, "shares_of_the_lowest_empty_state_percent": {"Si 3p": 50, "C 2p": 5, "the rest": 45}}, "structure": {"cell": {"a": 3.079, "c": 90.638}, "sites": [["Si", "1a", 0, 0, 0], ["Si", "1a", 0, 0, 0.0556], ["Si", "1a", 0, 0, 0.1112], ["Si", "1a", 0, 0, 0.2222], ["Si", "1a", 0, 0, 0.2778], ["Si", "1a", 0, 0, 0.3889], ["Si", "1a", 0, 0, 0.4445], ["Si", "1a", 0, 0, 0.5556], ["Si", "1a", 0, 0, 0.6667], ["Si", "1a", 0, 0, 0.7223], ["Si", "1a", 0, 0, 0.8333], ["Si", "1a", 0, 0, 0.8889], ["Si", "1b", "1/3", "2/3", 0.0278], ["Si", "1b", "1/3", "2/3", 0.1389], ["Si", "1b", "1/3", "2/3", 0.1945], ["Si", "1b", "1/3", "2/3", 0.3056], ["Si", "1b", "1/3", "2/3", 0.3612], ["Si", "1b", "1/3", "2/3", 0.4722], ["Si", "1b", "1/3", "2/3", 0.5278], ["Si", "1b", "1/3", "2/3", 0.6111], ["Si", "1b", "1/3", "2/3", 0.6945], ["Si", "1b", "1/3", "2/3", 0.7778], ["Si", "1b", "1/3", "2/3", 0.8611], ["Si", "1b", "1/3", "2/3", 0.9445], ["Si", "1c", "2/3", "1/3", 0.0834], ["Si", "1c", "2/3", "1/3", 0.1667], ["Si", "1c", "2/3", "1/3", 0.25], ["Si", "1c", "2/3", "1/3", 0.3334], ["Si", "1c", "2/3", "1/3", 0.4167], ["Si", "1c", "2/3", "1/3", 0.5], ["Si", "1c", "2/3", "1/3", 0.5833], ["Si", "1c", "2/3", "1/3", 0.6389], ["Si", "1c", "2/3", "1/3", 0.75], ["Si", "1c", "2/3", "1/3", 0.8056], ["Si", "1c", "2/3", "1/3", 0.9167], ["Si", "1c", "2/3", "1/3", 0.9723], ["C", "1a", 0, 0, 0.0208], ["C", "1a", 0, 0, 0.0764], ["C", "1a", 0, 0, 0.132], ["C", "1a", 0, 0, 0.2431], ["C", "1a", 0, 0, 0.2987], ["C", "1a", 0, 0, 0.4097], ["C", "1a", 0, 0, 0.4653], ["C", "1a", 0, 0, 0.5764], ["C", "1a", 0, 0, 0.6875], ["C", "1a", 0, 0, 0.7431], ["C", "1a", 0, 0, 0.8542], ["C", "1a", 0, 0, 0.9098], ["C", "1b", "1/3", "2/3", 0.0487], ["C", "1b", "1/3", "2/3", 0.1597], ["C", "1b", "1/3", "2/3", 0.2153], ["C", "1b", "1/3", "2/3", 0.3264], ["C", "1b", "1/3", "2/3", 0.382], ["C", "1b", "1/3", "2/3", 0.4931], ["C", "1b", "1/3", "2/3", 0.5487], ["C", "1b", "1/3", "2/3", 0.632], ["C", "1b", "1/3", "2/3", 0.7154], ["C", "1b", "1/3", "2/3", 0.7987], ["C", "1b", "1/3", "2/3", 0.882], ["C", "1b", "1/3", "2/3", 0.9654], ["C", "1c", "2/3", "1/3", 0.1043], ["C", "1c", "2/3", "1/3", 0.1876], ["C", "1c", "2/3", "1/3", 0.2709], ["C", "1c", "2/3", "1/3", 0.3543], ["C", "1c", "2/3", "1/3", 0.4376], ["C", "1c", "2/3", "1/3", 0.5209], ["C", "1c", "2/3", "1/3", 0.6042], ["C", "1c", "2/3", "1/3", 0.6598], ["C", "1c", "2/3", "1/3", 0.7708], ["C", "1c", "2/3", "1/3", 0.8264], ["C", "1c", "2/3", "1/3", 0.9375], ["C", "1c", "2/3", "1/3", 0.9931]], "relaxed_in": "r²SCAN", "starting_structure": "a measured one from the Crystallography Open Database"}, "ground_state": {"method": "r²SCAN", "program": "our DFT code", "energy_above_hull_meV_per_atom": 0, "magnetic_order": "none"}, "notes_on_the_results": {"notes": ["Part of Si 3p lies far down, among the s bands, which pull its lower mark down to −13.2 eV, and can pull its centre too, which comes out at −6.20 eV, so neither is given as a value.", "The rest of the states lies in shells that aren't named, such as most elements' outer s, or in no orbital, as between the atoms. At the conduction-band bottom it is so large that the named shells are a poor description.", "The remaining notes are on the crystal's structure and ground state.", "Another structure of this formula is level with the crystal within the error of its estimate. The estimate rests on a stored DFT result in VASP's r²SCAN, shifted by a fit to the scale of our DFT code's r²SCAN. Only the shift depends on a structure that a learned potential relaxed."]}, "run_times": {"this_property": ["Our DFT code, r²SCAN single point with density of states (72 atoms, 300 k-points, 1,323-point k-mesh for the density of states): 9.2 min on 16 vCPUs (AMD EPYC)."]}}